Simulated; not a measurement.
{"formula": "SO3", "space_group": "P2_1/c", "property": "thermal expansion", "method": {"name": "the quasi-harmonic approximation to first order (Grüneisen's relation), by finite displacements in r²SCAN+rVV10", "program": "The DFT code for the forces and stresses, with our own scripts for the phonons and their sums", "known_error": "In our test of r²SCAN on 31 insulators without moments, mostly simple and all bonded in three dimensions, which left out unsettled results, the mean coefficient near 300 K was typically 9% from the measured one, and nine in ten were within 20%."}, "notes": ["Wavevectors q are in the reciprocal axes of the conventional cell.", "The remaining notes are on the crystal's structure and ground state.", "The gap in r²SCAN+rVV10 is typically 20 to 30% too narrow, by our tests."], "caution": "Some of these results are doubtful; see the notes after them.", "structure": {"cell": {"a": 6.062, "b": 4.03, "c": 8.849, "beta": 109.94}, "sites": [["S", "4e", 0.1807, 0.0239, 0.295], ["O", "4e", 0.0029, 0.2269, 0.6645], ["O", "4e", 0.2868, 0.196, 0.4403], ["O", "4e", 0.2977, 0.6473, 0.7059]], "relaxed_in": "r²SCAN+rVV10", "starting_structure": "a measured one from the Crystallography Open Database"}, "values": {"mean_linear_expansion_at_300_K_1e-6_per_K": null}, "ground_state": {"method": "r²SCAN+rVV10", "program": "dft", "energy_above_hull_meV_per_atom": 0, "magnetic_order": "none"}, "notes_on_the_results": {"notes": ["The expansion isn't settled, since at the wavevectors that were sampled some modes change so steeply with strain that by 300 K the terms which this first-order theory leaves out are large. The mode most at fault lies at 58 cm⁻¹, with 60% of its kinetic energy on O, and has a Grüneisen parameter of 4.3. Taken at face value it gives a mean linear coefficient of 58.4 × 10⁻⁶/K. The numbers that follow may be far off, and aren't counted as results. The phonons are frozen waves at 2 special wavevectors, in supercells of up to 32 atoms, with the crystal pulled and pushed by up to 0.8%. The wavevectors were chosen from the lattice alone, since none of the learned potentials could guide the choice.", "At 300 K the mean linear coefficient is 58.4 × 10⁻⁶/K: 23.6 along a, 27.0 along b and 117 along c. The mean coefficient is 49.1 at 100 K and 56.1 at 200 K. By 400 K its length in one direction has changed by over 1.7%, beyond which this first-order theory isn't trusted. At face value, and if the crystal stays solid, it gives 59.5 at 400 K, 60.1 at 500 K, 60.7 at 700 K, 61.1 at 1000 K, 61.3 at 1300 K and an average of 60.4 from 300 to 1000 K, which isn't counted as a result. The modes and the stiffness are kept as at 0 K, so above 300 K a real crystal's coefficient usually rises further than these do.", "At 300 K the coefficient is the mean Grüneisen parameter, 1.19, times the heat capacity, 2.00 J/(K cm³), over three times the bulk modulus, 13.6 GPa by Reuss's bound, all at the volume that zero-point motion gives at 0 K. The first two multiply to the thermal pressure coefficient, by which the pressure rises at fixed volume: 2.38 MPa/K. The full quasi-harmonic approximation, which lets the crystal soften as it swells, runs away by 300 K. Here the full approximation takes each frequency as a straight line in the strain. In our test on seven cubic crystals, a fifth to a third of its rise over the first-order value came from that simplification.", "The lowest third of the modes, at 142 cm⁻¹ on average and with 80% of their kinetic energy on O, have a Grüneisen parameter of 2.22, and add 55.3 × 10⁻⁶/K to the mean coefficient. For the middle third (452 cm⁻¹, 76% on O) those are 0.15 and 2.7, and for the highest (1050 cm⁻¹, 69% on O) 0.07 and 0.4. Each parameter may be off by 0.4 or more. Modes with a negative Grüneisen parameter cancel under 1% of what the rest adds.", "In so low a symmetry the expansion's principal directions needn't be the cell's axes. The three principal coefficients are 23.2, 27.0 and 125 × 10⁻⁶/K at 300 K. The lowest lies at 4° to a, 90° to b and 74° to c, and the highest at 86° to a, 90° to b and 16° to c. At that rate β changes by −1.22° for each 1000 K.", "Zero-point motion changes the static crystal's volume by +1.59%, and warming to 300 K by a further +4.35%, which makes 13.47 Å³ per atom. The bulk modulus, 15.6 GPa in the static crystal, changes far more steeply with that than a crystal's usually does. So the 7.0 GPa that it comes to when warm isn't counted as a result, and the coefficients, which are divided by it, are less sure. The heat capacity at 300 K is 15.5 J/(K·mol of atoms) at constant volume, and 16.5 at constant pressure.", "The calculated modes' frequencies follow, in cm⁻¹ at the volume of 0 K, with each one's Grüneisen parameter under an even pressure in brackets. At q = (0, 0, 1/2), which stands for 50.0% of the zone: 2 × 26 (3.98), 2 × 41 (4.21), 2 × 54 (4.66), 2 × 80 (3.77), 2 × 145 (1.41), 2 × 197 (1.06), 2 × 232 (0.67), 2 × 257 (0.34), 2 × 319 (0.21), 2 × 320 (0.29), 2 × 331 (0.26), 2 × 441 (0.12), 2 × 459 (0.20), 2 × 541 (0.03), 2 × 575 (0.12), 2 × 587 (0.01), 2 × 637 (0.12), 2 × 671 (0.05), 2 × 785 (0.05), 2 × 808 (0.10), 2 × 1213 (0.03), 2 × 1259 (0.05), 2 × 1490 (0.04), 2 × 1525 (0.05). At q = (0, 1/2, 1/2), which stands for 50.0% of the zone: 2 × 64 (3.40), 2 × 68 (3.39), 2 × 91 (2.33), 2 × 109 (2.47), 2 × 177 (1.01), 2 × 187 (1.34), 2 × 274 (0.14), 2 × 277 (0.23), 2 × 333 (0.19), 2 × 334 (0.23), 2 × 373 (0.11), 2 × 377 (0.19), 2 × 502 (0.00), 2 × 513 (0.05), 2 × 611 (0.09), 2 × 612 (0.10), 2 × 712 (0.08), 2 × 715 (0.10), 2 × 751 (0.05), 2 × 763 (0.06), 2 × 1229 (0.04), 2 × 1234 (0.05), 2 × 1503 (0.05), 2 × 1505 (0.05).", "In DFT the crystal has no imaginary mode at the wavevectors that were calculated for these numbers, at the volume that it has at rest. But in the learned potential PET-MAD, which relaxes the structure in place of DFT, the crystal has an imaginary mode of 68i cm⁻¹ at rest or under a slight strain. None of the distortions that DFT tried, which a separate search in learned potentials chose and which were frozen in with nothing relaxed, lowers its energy by as much as 0.3 meV per atom. If it has a very soft mode after all, so few wavevectors miss what that adds. Left out are defects, melting and other changes of phase, and any anharmonicity beyond the modes' shift with strain.", "A separate calculation of its harmonic spectrum, by frozen waves, found no imaginary mode at its own wavevectors.", "The remaining notes are on the crystal's structure and ground state.", "Its volume ends 8% smaller than in the measured structure from which it began. The calculation leaves out thermal and zero-point expansion."]}, "run_times": {"this_property": ["The learned potential PET-OMAD, relaxation (16 atoms): 18 s on 16 vCPUs (AMD EPYC).", "The learned potential PET-MAD, relaxation, and quasi-harmonic phonons in supercells (16-atom unit cell): 96 s on 16 vCPUs (Intel Xeon).", "The learned potential PET-OMat, relaxation (16 atoms): 12 s on 16 vCPUs (Intel Xeon).", "The learned potential PET-MAD, search for soft phonons and shears in small supercells, with nothing relaxed (16-atom unit cell, 8 irreducible q-points): 50 s on 4 vCPUs (AMD EPYC).", "The learned potential PET-OMat, search for soft phonons and shears in small supercells, with nothing relaxed (16-atom unit cell, 8 irreducible q-points): 41 s on 4 vCPUs (AMD EPYC).", "r²SCAN+rVV10 single point, 255 runs: from 3 s (16 atoms, 120 k-points) to 31 s (32 atoms, 36 k-points) on 16 vCPUs, summing to 51 min.", "Together these used 14 vCPU-hours."]}}